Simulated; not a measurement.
{"formula": "Sr2Co2O5", "space_group": "P1", "property": "magnetic ground state among collinear orders", "method": {"name": "r²SCAN+U (U = 2.3 eV on Co)", "program": "dft", "known_error": "On oxides and halides with a U in our tests, it told rightly whether a magnet has a net moment or is an antiferromagnet in 158 of 184, missed measured ordered moments by 0.3 μB on average, and gave an order to 10 of 11 that really have none. Its competing phases and elements may have used any of our builds. Put on one zero, their energies agreed within 0.13 meV per atom in nine of ten, but about one magnetic run in fifty ended in another state."}, "notes": ["The moments are spins alone, and a site's is that within a sphere whose radius is about 0.4 of its atom's shortest bond.", "A label such as Co1 counts that element's sites, in the structure's order.", "In our tests on oxides, the gap in r²SCAN with a U missed measured ones by 0.5 eV on average, and was about as often too wide as too narrow."], "caution": "Some of these results are doubtful; see the notes after them.", "structure": {"cell": {"a": 5.385, "b": 5.498, "c": 8.835, "alpha": 107.34, "beta": 107.31, "gamma": 91.47}, "sites": [["Sr", "1a", 0, 0, 0], ["Sr", "1a", 0.2212, 0.2404, 0.4423], ["Sr", "1a", 0.4985, 0.5211, -0.0005], ["Sr", "1a", 0.7234, 0.7201, 0.4436], ["Co", "1a", 0.1082, 0.6208, 0.2221], ["Co", "1a", 0.3961, 0.9349, 0.7247], ["Co", "1a", 0.6076, 0.1202, 0.2208], ["Co", "1a", 0.895, 0.3051, 0.7177], ["O", "1a", 0.2374, 0.7257, 0.5124], ["O", "1a", 0.2501, 0.2496, 0.7212], ["O", "1a", 0.3457, 0.3784, 0.2117], ["O", "1a", 0.369, 0.8794, 0.2308], ["O", "1a", 0.4618, 0.9567, 0.946], ["O", "1a", 0.7391, 0.2847, 0.4977], ["O", "1a", 0.7492, 0.9851, 0.7213], ["O", "1a", 0.8495, 0.3586, 0.2121], ["O", "1a", 0.8735, 0.8658, 0.2312], ["O", "1a", 0.9511, 0.5135, 0.9293]], "relaxed_in": "r²SCAN+U (U = 2.3 eV on Co)", "starting_structure": "a calculated one from the Materials Project"}, "values": {"magnetic_order": "ferrimagnetic", "kind_of_order_is_decided_in_this_method": false, "net_moment_μB_per_formula_unit": 1.0, "magnetisation_T": 0.099, "site_moments_μB": {"Co1": -1.98, "Co2": 2.76, "Co3": -2.8, "Co4": 2.75, "O1": 0.22, "O2": 0.3, "O3": -0.05, "O4": -0.16, "O5": 0.16, "O6": 0.16, "O7": 0.31, "O8": -0.16, "O9": -0.05, "O10": 0.22}, "list_of_orders": [{"order": "the ground state's order (spins opposed in none of the Co2–Co4 pairs at 3.36 Å, all of the Co3–Co4 pairs at 4.00 Å, all of the Co2–Co3 pairs at 4.00 Å and all of the Co1–Co2 pairs at 4.06 Å)", "energy_meV_per_magnetic_atom": -57}, {"order": "spins opposed in all of the Co2–Co4 pairs at 3.36 Å, none of the Co3–Co4 pairs at 4.00 Å, all of the Co2–Co3 pairs at 4.00 Å and all of the Co1–Co2 pairs at 4.06 Å", "energy_meV_per_magnetic_atom": -42}, {"order": "spins opposed in all of the Co2–Co4 pairs at 3.36 Å, all of the Co3–Co4 pairs at 4.00 Å, all of the Co2–Co3 pairs at 4.00 Å and none of the Co1–Co2 pairs at 4.06 Å", "energy_meV_per_magnetic_atom": -41}, {"order": "parallel spins", "energy_meV_per_magnetic_atom": 0}]}, "measured": ["The measured magnetic order is antiferromagnetic, in a G-type pattern, at 10 K, by neutron diffraction, on a powder, for the crystal whose published structure has space group Ima2 (Muñoz et al., Physical Review B, 2008).", "The measured ordered moment of its Co atoms is 3.12 ± 0.13 μB, the larger of two, on the octahedral site, at 10 K, by neutron diffraction, on a powder, for the crystal whose published structure has space group Ima2 (Muñoz et al., Physical Review B, 2008).", "A real order can be non-collinear, or repeat over a longer distance than any of the few arrangements that are calculated.", "An ordered moment that is measured by neutrons includes the orbital part, and in an antiferromagnet is lowered by zero-point fluctuations of the spins, while a calculated one is the spin within a sphere."], "ground_state": {"method": "r²SCAN+U", "program": "dft", "energy_above_hull_meV_per_atom": 17}, "notes_on_the_results": {"notes": ["By their coarse meshes of k-points, the list's energies can be several meV off.", "Another structure of this formula, one from the Materials Project in space group Pnma, lies 15 meV per atom below the crystal.", "Spins are parallel out to 3.90 Å, and opposed in all of the Co2–Co3 pairs at 3.98 Å and in all of the Co3–Co4 pairs at 3.99 Å. The pairs that O bridges at over 140° are Co–O–Co at 3.80 Å (175°) and 3.90 Å (175°), all parallel; and Co–O–Co at 3.98 to 4.05 Å (154 to 159°), all opposed.", "This is the lowest state found from 35 collinear starts. The list's distances and energies, per Co, are from rougher runs with fewer k-points, on the structure relaxed from parallel spins. With the two compared states relaxed and with the full k-points, this state lies 58 meV per Co below parallel spins. The list leaves out further states, from −41 up.", "The electrons with a U may settle in several states, and this is the lowest that a search found in this cell."]}}